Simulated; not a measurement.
{"formula": "La2FeCo3Si4", "space_group": "P-4m2", "property": "magnetic ground state among collinear orders", "method": {"name": "r²SCAN", "program": "dft", "known_error": "On metals of V to Ni other than oxides and halides in our tests, it told rightly whether a magnet has a net moment or is an antiferromagnet in 82 of 96, made strong magnets' net moments 14% too large on average, and gave moments to 13 of 22 that have no magnetic order. Its competing phases and elements may have used any of our builds. Put on one zero, their energies agreed within 0.13 meV per atom in nine of ten, but about one magnetic run in fifty ended in another state."}, "notes": ["The moments are spins alone, and a site's is that within a sphere whose radius is about 0.4 of its atom's shortest bond.", "A label such as Co1 counts that element's sites, in the structure's order.", "r²SCAN puts the magnetic metals Cr, Fe and Co too low in energy beside many of their compounds, so one that has been made can seem unstable, most of all where that element is among its competing phases.", "Plain r²SCAN's moments in the antiferromagnetic metals that we tested were about right where the measured ones are large, but 1 to 2 μB too high where those are about 2 μB or less. Plain r²SCAN also gives moments, small or large, to many metals that have no magnetic order."], "caution": "Some of these results are doubtful; see the notes after them.", "structure": {"cell": {"a": 4.047, "c": 10.016}, "sites": [["La", "2g", 0, 0.5, 0.2526], ["Fe", "1a", 0, 0, 0], ["Co", "1b", 0.5, 0.5, 0], ["Co", "1c", 0.5, 0.5, 0.5], ["Co", "1d", 0, 0, 0.5], ["Si", "2g", 0, 0.5, 0.6082], ["Si", "2g", 0, 0.5, 0.888]], "relaxed_in": "r²SCAN", "starting_structure": "a guess, made by putting other elements into another crystal's structure, and relaxing or resizing it with learned potentials"}, "values": {"magnetic_order": "antiferromagnetic", "kind_of_order_is_decided_in_this_method": false, "net_moment_μB_per_formula_unit": 0.0, "site_moments_μB": {"Fe": [1.96, -1.96], "Co1": [1.08, -1.08], "Co2": [0.83, -0.83], "Co3": [0.82, -0.82]}, "list_of_orders": [{"order": "Co opposed to Fe (spins opposed in all of the Co1–Fe pairs at 2.85 Å, all of the Co3–Fe pairs at 5.01 Å and none of the Co1–Co2 pairs at 5.01 Å) (1.3 μB on Fe and 0.5 to 0.9 μB on Co)", "energy_meV_per_magnetic_atom": -0.2}, {"order": "spins opposed in all of the Co1–Fe pairs at 2.85 Å, none of the Co3–Fe pairs at 5.01 Å and all of the Co1–Co2 pairs at 5.01 Å (1.3 μB on Fe and 0.6 to 0.9 μB on Co)", "energy_meV_per_magnetic_atom": 0}, {"order": "spins opposed in all of the Co1–Fe pairs at 2.85 Å, half of the Co3–Fe pairs at 5.01 Å and half of the Co1–Co2 pairs at 5.01 Å (1.3 μB on Fe and 0.6 to 0.9 μB on Co)", "energy_meV_per_magnetic_atom": 4.0}, {"order": "the ground state's order (spins opposed in half of the Co1–Fe pairs at 2.85 Å, all of the Co3–Fe pairs at 5.01 Å and none of the Co1–Co2 pairs at 5.01 Å)", "energy_meV_per_magnetic_atom": 5.4}]}, "ground_state": {"method": "r²SCAN", "program": "dft", "energy_above_hull_meV_per_atom": 18}, "notes_on_the_results": {"notes": ["By their coarse meshes of k-points, the list's energies can be several meV off.", "The magnetic order is undecided, since the lowest states are too close to rank with confidence. One of them has a net moment of 0.7 μB per formula unit, and the values are for another. Spins are opposed in half of the Co1–Fe pairs at 2.86 Å and in half of the Co2–Co3 pairs at 2.86 Å.", "This is the lowest state found from 32 collinear starts. The list's distances and energies, per Fe or Co atom, are from rougher runs with fewer k-points, on the structure relaxed from parallel spins. With the two compared states relaxed and with the full k-points, this state lies 2.1 meV per Fe or Co atom below the state that parallel spins led to. The order that is lowest in the list ends 0.5 meV per Fe or Co atom above this one. Some spins of a parallel start turned over by themselves, so there is no relaxed parallel state to compare with. The list leaves out further states, from +6.8 up.", "In its magnetic order, a distortion strains the crystal by up to 0.8%, which is averaged out in the structure that is given."]}}